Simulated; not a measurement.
{"material": "amorphous SiO₂/largely crystalline HfO₂ with an oxide layer of 75% Sc and 25% Al", "family": "dipole layers between amorphous silica and largely crystalline hafnia", "design": {"dopant": "Sc", "codopant": "Al", "share": 25}, "added_cations_1e14_per_cm2": {"Al": 1.81, "Sc": 5.44}, "method": "Learned potentials made this structure. NEP89 quenched the two films, and PET-MAD relaxed them, and then, with every mass set to 25 u, melted the middle of the stack at 5000 K, held it at 3200 K for 4.5 ps, cooled it to 1400 K in 9 ps and then to 100 K, and relaxed it. r²SCAN at 500 eV (PAW, Γ point, dipole correction) then relaxed it for up to 12 steps, towards 0.12 eV/Å. Atoms tagged 0 stayed where the potentials put them, and those tagged 2 moved as one body. The undoped stacks' and crystalline oxides' values were calculated beforehand in the DFT code, with the same PAW files. A threshold shift is the vacuum step of a blank, which is the same stack with a layer of HfO₂, less this stack's.", "check_against_measurements": "This method missed its check: for six elements, differences between mean shifts were 0.32 V off, where 0.25 was allowed and predicting no change gives 0.44. That supports a large change's direction, and not its size. The other quantities are unchecked. Measured with Al alone, in other stacks: +40 mV for each 10¹⁴/cm² (Suarez-Segovia et al., IEEE Electron Device Letters), and +0.12 V for 0.56 nm of its oxide (Zheng et al., IEEE Transactions on Electron Devices, 2022). Measured with Sc alone, in other stacks: −0.05 V for a whole film of its oxide, with fixed charge taken out (Adachi et al., ECS Transactions 11(4), 157, 2007).", "limits": "There is no silicon channel, gate metal or fixed charge, and the layer was put at the interface by hand. The potentials have no explicit long-range electrostatics. PET-MAD's energies favour large dipoles more than r²SCAN's do, so it probably exaggerates differences between layers. The slab's free faces can set its gap. The melt's height is fixed by an assumed volume for each oxide, which the added thickness mostly repeats.", "note": "This is one small glass. Its step scatters from glass to glass by 0.6 to 1.2 V, depending on the layer, so only the mean of many is a prediction. A state's shares are as the DFT code divides it among the atoms, and another division would give other shares.", "zero_of_the_shifts": "The blank only adds HfO₂ to HfO₂, which should shift nothing, yet its vacuum step lies 0.26 ± 0.05 V from that of the stack with no layer, for an unknown cause. So the zero of these shifts is unsure by about that much, and those from the blank were mostly more negative than the measured ones. This layer's mean shift is negative from the blank and positive from the stack with no layer, so the calculation doesn't show which way it moves a threshold.", "threshold_shift_of_all_cells_V": {"mean": -0.063, "standard_error": 0.067, "cells": 127, "mean_from_the_stack_with_no_layer": 0.198}, "r2SCAN": {"vacuum_step_hafnia_less_silica_eV": -1.991, "slab_gap_eV": 4.15, "highest_filled_state_shares": {"O": 0.95, "Si": 0.02, "Hf": 0.01, "Sc": 0.01, "Al": 0.0}, "lowest_empty_state_shares": {"O": 0.42, "Si": 0.0, "Hf": 0.46, "Sc": 0.13, "Al": 0.0}, "threshold_shift_V": 0.331, "largest_force_left_eV_per_angstrom": 0.112, "dopants": {"Al": {"effective_coordination_number": 3.97, "oxygen_bond_angstrom": 1.757, "share_of_its_oxygens_on_Si": 0.43, "share_of_its_oxygens_on_Hf": 0.57}, "Sc": {"effective_coordination_number": 4.48, "oxygen_bond_angstrom": 2.07, "share_of_its_oxygens_on_Si": 0.23, "share_of_its_oxygens_on_Hf": 0.73}}, "Si_O_Si_bridges": 43, "oxygens_on_one_Si": 11, "O_O_bonds": 0}, "structure_from_the_learned_potentials": {"cell_angstrom": [10.5, 10.5, 29.0], "elements": "O O O O O O Si O O O O Si O Si O O O O O O Si Si O O O Si O O Si Si O O Si O O O Si Si O O O Si O Si O Si O O O O O Si Si Si O O Si Si O Si O Si O Si O O O Si O O O Si O Hf Hf O O Hf O Hf Hf O O Hf O O Hf O O O O O Hf Hf Hf O O O O O O Hf O Hf O O O Hf O Hf O Hf Hf Hf O O Hf O O O O O O Hf O O O O O O O O Hf O O O Hf Hf O O Hf Hf O O Sc O O Al O O Sc O O Al O Sc Sc Sc O O O O Sc O", "tags": "01110010100100101010101110010100001011001011010001100111001001001101110112221122112222222111111122212222122211122111112121111222112112212122211111111111111111111111", "positions_angstrom": [[5.513, 0.102, 5.733], [9.696, 0.616, 10.032], [10.076, 4.96, 11.388], [6.168, 7.059, 10.522], [1.048, 9.253, 6.496], [4.401, 6.578, 8.621], [4.339, 3.622, 9.88], [0.268, 1.223, 5.692], [5.699, 1.038, 12.733], [9.171, 1.807, 7.678], [7.974, 6.078, 5.564], [4.271, 1.865, 12.478], [6.774, 4.021, 6.542], [9.333, 6.546, 8.305], [8.113, 0.737, 12.135], [2.059, 8.61, 8.81], [9.509, 9.094, 11.894], [5.366, 3.629, 8.623], [9.144, 6.674, 9.882], [2.837, 3.448, 9.183], [5.069, 7.702, 9.554], [8.251, 4.642, 6.342], [4.72, 4.887, 10.856], [7.389, 4.922, 11.155], [4.391, 2.829, 13.746], [6.03, 10.327, 8.747], [4.247, 4.987, 6.579], [6.332, 0.123, 10.294], [10.263, 1.562, 8.83], [2.275, 8.224, 10.398], [8.074, 7.434, 7.75], [4.642, 2.486, 6.324], [9.298, 1.867, 6.058], [9.106, 3.44, 5.62], [1.907, 1.57, 10.635], [2.879, 0.58, 6.232], [6.68, 0.025, 11.877], [1.034, 5.505, 11.836], [4.71, 0.629, 8.206], [7.489, 8.835, 5.637], [3.052, 0.807, 12.74], [4.408, 0.924, 6.616], [1.612, 6.828, 10.982], [1.763, 0.498, 11.81], [7.22, 0.104, 7.693], [3.525, 5.827, 16.45], [5.75, 8.758, 8.51], [9.016, 5.047, 7.731], [2.831, 7.26, 6.676], [1.79, 9.482, 11.278], [0.3, 0.786, 12.473], [1.318, 0.357, 6.612], [1.547, 7.996, 7.402], [1.636, 3.097, 10.206], [7.33, 5.971, 17.009], [1.868, 4.149, 11.438], [7.268, 7.373, 6.317], [4.265, 6.544, 6.999], [6.442, 9.088, 12.498], [5.257, 3.793, 7.011], [1.049, 0.831, 8.149], [5.995, 5.716, 11.425], [5.643, 7.14, 6.357], [7.098, 10.354, 6.081], [4.439, 2.397, 10.963], [3.901, 8.228, 10.56], [0.276, 7.023, 7.685], [9.542, 0.146, 11.597], [5.8, 6.222, 12.995], [0.222, 3.017, 9.429], [8.124, 0.929, 5.42], [8.747, 5.86, 11.242], [2.267, 9.487, 16.117], [0.492, 1.889, 23.15], [0.493, 7.144, 23.148], [5.745, 3.042, 23.571], [2.09, 7.218, 19.287], [6.732, 5.558, 15.084], [9.246, 8.293, 23.573], [9.244, 9.729, 22.044], [0.232, 0.419, 19.357], [9.12, 9.625, 19.956], [2.238, 8.291, 23.574], [7.492, 7.145, 23.153], [7.492, 0.64, 21.563], [3.992, 0.639, 21.561], [2.243, 4.478, 22.051], [5.743, 8.293, 23.58], [9.243, 5.851, 23.521], [6.023, 4.211, 19.95], [0.938, 8.774, 14.139], [5.779, 9.608, 20.044], [7.39, 5.334, 19.001], [2.397, 8.847, 18.021], [9.71, 2.858, 17.396], [9.135, 4.787, 20.005], [7.496, 3.366, 21.756], [3.993, 5.891, 21.566], [0.496, 5.882, 21.568], [9.192, 8.975, 15.466], [0.494, 3.356, 21.759], [3.992, 7.142, 23.152], [5.74, 0.602, 23.518], [2.242, 9.726, 22.043], [4.852, 5.506, 15.579], [0.493, 8.606, 21.75], [2.245, 5.849, 23.522], [5.744, 4.482, 22.047], [2.444, 6.716, 15.444], [4.393, 0.567, 19.359], [7.278, 8.978, 17.586], [5.742, 9.73, 22.049], [9.246, 4.48, 22.05], [7.373, 8.498, 19.554], [4.198, 9.807, 17.854], [8.784, 7.048, 18.949], [2.348, 3.576, 18.241], [9.276, 1.076, 16.476], [2.241, 3.038, 23.579], [10.274, 3.775, 15.744], [3.993, 3.364, 21.762], [6.109, 0.37, 15.798], [2.337, 4.748, 19.919], [3.937, 6.252, 19.426], [4.007, 4.962, 17.962], [9.242, 0.599, 23.517], [3.994, 8.613, 21.764], [0.492, 0.632, 21.565], [7.051, 3.644, 14.871], [9.168, 1.675, 19.22], [7.492, 5.892, 21.569], [5.978, 6.91, 19.413], [8.771, 7.452, 16.724], [9.243, 3.041, 23.576], [5.741, 5.851, 23.521], [1.007, 1.888, 18.096], [7.493, 1.896, 23.146], [0.225, 6.005, 19.29], [7.492, 8.613, 21.762], [2.241, 0.597, 23.515], [3.992, 1.892, 23.147], [0.587, 5.514, 15.408], [2.292, 10.103, 19.735], [4.239, 8.565, 14.388], [7.487, 0.47, 17.185], [0.401, 4.343, 18.303], [6.582, 7.752, 15.101], [5.702, 7.951, 13.547], [7.877, 3.531, 18.04], [3.868, 7.308, 17.387], [9.626, 8.024, 13.548], [0.421, 9.562, 17.863], [8.529, 6.732, 12.547], [2.512, 8.354, 14.772], [3.625, 2.237, 18.84], [5.294, 8.956, 16.221], [5.993, 2.081, 14.59], [7.389, 2.415, 19.744], [2.313, 4.593, 16.403], [9.149, 6.332, 15.097], [0.134, 6.704, 17.208], [6.271, 1.222, 18.677], [0.261, 10.077, 15.822], [0.932, 5.852, 13.41]]}, "structure_after_r2SCAN": {"cell_angstrom": [10.5, 10.5, 29.0], "elements": "O O O O O O Si O O O O Si O Si O O O O O O Si Si O O O Si O O Si Si O O Si O O O Si Si O O O Si O Si O Si O O O O O Si Si Si O O Si Si O Si O Si O Si O O O Si O O O Si O Hf Hf O O Hf O Hf Hf O O Hf O O Hf O O O O O Hf Hf Hf O O O O O O Hf O Hf O O O Hf O Hf O Hf Hf Hf O O Hf O O O O O O Hf O O O O O O O O Hf O O O Hf Hf O O Hf Hf O O Sc O O Al O O Sc O O Al O Sc Sc Sc O O O O Sc O", "tags": "01110010100100101010101110010100001011001011010001100111001001001101110112221122112222222111111122212222122211122111112121111222112112212122211111111111111111111111", "positions_angstrom": [[5.513, 0.102, 5.733], [9.745, 0.623, 10.054], [10.2, 4.985, 11.422], [6.294, 6.94, 10.338], [1.048, 9.253, 6.496], [4.401, 6.578, 8.621], [4.346, 3.59, 9.874], [0.268, 1.223, 5.692], [5.795, 0.993, 12.666], [9.171, 1.807, 7.678], [7.974, 6.078, 5.564], [4.39, 1.868, 12.487], [6.774, 4.021, 6.542], [9.333, 6.546, 8.305], [8.226, 0.74, 12.162], [2.059, 8.61, 8.81], [9.643, 9.056, 11.832], [5.366, 3.629, 8.623], [9.18, 6.647, 9.903], [2.837, 3.448, 9.183], [5.133, 7.666, 9.53], [8.251, 4.642, 6.342], [4.777, 4.845, 10.842], [7.506, 4.858, 11.129], [4.667, 2.879, 13.693], [6.03, 10.327, 8.747], [4.247, 4.987, 6.579], [6.44, 0.315, 10.205], [10.263, 1.562, 8.83], [2.378, 8.237, 10.357], [8.074, 7.434, 7.75], [4.642, 2.486, 6.324], [9.298, 1.867, 6.058], [9.106, 3.44, 5.62], [1.928, 1.554, 10.651], [2.879, 0.58, 6.232], [6.8, 0.074, 11.754], [1.189, 5.527, 11.736], [4.71, 0.629, 8.206], [7.489, 8.835, 5.637], [3.123, 0.872, 12.79], [4.408, 0.924, 6.616], [1.701, 6.818, 10.83], [1.864, 0.489, 11.834], [7.22, 0.104, 7.693], [4.216, 5.955, 16.104], [5.75, 8.758, 8.51], [9.016, 5.047, 7.731], [2.831, 7.26, 6.676], [1.941, 9.499, 11.251], [0.397, 0.722, 12.523], [1.318, 0.357, 6.612], [1.547, 7.996, 7.402], [1.657, 3.069, 10.208], [7.977, 6.152, 16.706], [1.958, 4.128, 11.425], [7.268, 7.373, 6.317], [4.265, 6.544, 6.999], [6.627, 9.052, 12.091], [5.257, 3.793, 7.011], [1.049, 0.831, 8.149], [6.095, 5.656, 11.308], [5.643, 7.14, 6.357], [7.098, 10.354, 6.081], [4.459, 2.365, 10.952], [4.0, 8.203, 10.565], [0.276, 7.023, 7.685], [9.64, 0.123, 11.605], [5.972, 6.268, 12.814], [0.236, 3.009, 9.446], [8.124, 0.929, 5.42], [8.834, 5.82, 11.271], [2.784, 9.605, 15.797], [1.151, 2.049, 22.806], [1.151, 7.304, 22.804], [6.404, 3.202, 23.228], [2.73, 7.382, 19.018], [7.461, 5.758, 14.676], [9.905, 8.454, 23.229], [9.902, 9.889, 21.7], [0.87, 0.584, 19.028], [9.753, 9.796, 19.622], [2.896, 8.452, 23.23], [8.151, 7.305, 22.809], [8.151, 0.8, 21.22], [4.65, 0.8, 21.218], [2.901, 4.638, 21.708], [6.402, 8.453, 23.237], [9.902, 6.011, 23.178], [6.685, 4.35, 19.614], [1.429, 8.822, 13.869], [6.408, 9.755, 19.703], [8.039, 5.482, 18.658], [2.959, 8.979, 17.695], [10.368, 3.01, 17.086], [9.816, 4.919, 19.655], [8.155, 3.526, 21.413], [4.651, 6.051, 21.222], [1.154, 6.043, 21.225], [9.725, 9.104, 15.191], [1.153, 3.517, 21.415], [4.651, 7.302, 22.809], [6.398, 0.762, 23.174], [2.9, 9.887, 21.699], [5.578, 5.667, 15.317], [1.151, 8.767, 21.406], [2.904, 6.01, 23.179], [6.403, 4.642, 21.703], [3.079, 6.797, 15.088], [5.029, 0.688, 18.99], [7.9, 9.128, 17.279], [6.401, 9.89, 21.705], [9.905, 4.64, 21.706], [8.006, 8.653, 19.242], [4.767, 9.947, 17.495], [9.429, 7.202, 18.677], [3.031, 3.713, 17.898], [9.922, 1.227, 16.171], [2.899, 3.199, 23.236], [10.92, 3.862, 15.398], [4.652, 3.525, 21.418], [6.693, 0.553, 15.477], [2.966, 4.885, 19.576], [4.592, 6.412, 19.082], [4.672, 5.109, 17.65], [9.9, 0.759, 23.173], [4.652, 8.773, 21.42], [1.151, 0.793, 21.221], [7.575, 3.811, 14.446], [9.838, 1.871, 18.929], [8.15, 6.052, 21.225], [6.614, 7.06, 19.092], [9.415, 7.626, 16.53], [9.902, 3.201, 23.233], [6.399, 6.011, 23.177], [1.663, 2.064, 17.796], [8.152, 2.056, 22.802], [0.911, 6.14, 18.985], [8.15, 8.774, 21.418], [2.9, 0.757, 23.171], [4.65, 2.052, 22.804], [1.222, 5.624, 15.262], [2.925, 10.262, 19.397], [4.729, 8.744, 14.146], [8.118, 0.603, 16.816], [1.081, 4.561, 17.862], [7.096, 7.915, 14.749], [6.074, 7.978, 13.285], [8.528, 3.682, 17.701], [4.441, 7.443, 17.058], [10.114, 7.964, 13.404], [0.997, 9.736, 17.544], [8.623, 6.612, 12.67], [3.024, 8.458, 14.481], [4.326, 2.376, 18.442], [5.875, 9.138, 15.871], [6.437, 2.277, 14.324], [8.036, 2.562, 19.402], [3.023, 4.69, 16.061], [9.75, 6.456, 14.944], [0.836, 6.947, 16.95], [6.937, 1.335, 18.336], [0.814, 10.221, 15.46], [1.235, 6.036, 13.256]]}, "run_times": ["melt and quench of 2 cells with the learned potential PET-MAD, 64 runs (164 atoms): 2,057 to 5,938 s each on 4 vCPUs (AMD EPYC, Intel Xeon).", "r²SCAN relaxation, 128 runs (164 atoms): 103 to 852 s each on 16 vCPUs (AMD EPYC, Intel Xeon).", "HSE06 single point, 4 runs (164 atoms): 403 to 654 s each on 16 vCPUs (AMD EPYC)."]}